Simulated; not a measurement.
{"formula": "C9H17NO2", "space_group": "P-1", "property": "refractive index and optical absorption", "method": {"name": "r²SCAN+rVV10 by independent particles, moved to HSE06's gap, without excitons, local fields, phonons or spin–orbit coupling", "program": "dft", "known_error": "In our tests on three crystals of molecules or rare-gas atoms the refractive index was 6 to 9% too high, partly because their relaxed cells are denser than the measured ones."}, "notes": ["The onsets rest on HSE06's gap, which is too narrow in such crystals, and leave out excitons, which lower a real edge and so take back much of that error, or reverse it. In our two tests, that gap lay 0.3 and 0.4 eV above the measured edge of absorption.", "Coordinates of k are in the reciprocal axes of the conventional cell.", "The remaining notes are on the crystal's structure and ground state.", "In a crystal of molecules, the gap in r²SCAN+rVV10 was typically 35 to 45% narrower than by G₀W₀ in our tests."], "structure": {"cell": {"a": 5.233, "b": 6.257, "c": 13.526, "alpha": 93.66, "beta": 99.61, "gamma": 106.22}, "sites": [["C", "2i", 0.0471, 0.2635, 0.4231], ["C", "2i", 0.1316, 0.2861, 0.2378], ["C", "2i", 0.1665, 0.4035, 0.3441], ["C", "2i", 0.1623, 0.7964, 0.8209], ["C", "2i", 0.1847, 0.1784, 0.903], ["C", "2i", 0.2642, 0.8141, 0.5961], ["C", "2i", 0.2712, 0.1431, 0.7268], ["C", "2i", 0.2988, 0.0511, 0.8286], ["C", "2i", 0.399, 0.0558, 0.6457], ["H", "2i", 0.0802, 0.5441, 0.3374], ["H", "2i", 0.0417, 0.7771, 0.9618], ["H", "2i", 0.0569, 0.1221, 0.6977], ["H", "2i", 0.1266, 0.1195, 0.4301], ["H", "2i", 0.1232, 0.3672, 0.4962], ["H", "2i", 0.1051, 0.5467, 0.9148], ["H", "2i", 0.2192, 0.1465, 0.2396], ["H", "2i", 0.2489, 0.4072, 0.1952], ["H", "2i", 0.2858, 0.7108, 0.7859], ["H", "2i", 0.3323, 0.7992, 0.5244], ["H", "2i", 0.3387, 0.6969, 0.6409], ["H", "2i", 0.3836, 0.479, 0.3729], ["H", "2i", 0.3696, 0.7752, 0.9649], ["H", "2i", 0.364, 0.3247, 0.7421], ["H", "2i", 0.3936, 0.1651, 0.586], ["H", "2i", 0.3857, 0.9195, 0.3242], ["H", "2i", 0.5145, 0.0813, 0.8604], ["O", "2i", 0.0049, 0.2663, 0.8684], ["O", "2i", 0.2783, 0.1868, 0.9963], ["N", "2i", 0.1714, 0.7217, 0.9238]], "relaxed_in": "r²SCAN+rVV10", "starting_structure": "a measured one from the Crystallography Open Database"}, "values": {"refractive_index_at_long_wavelengths": 1.62, "electronic_permittivity": 2.64, "refractive_index_at_589_nm": 1.64, "refractive_index_at_589_nm_by_polarisation": {"at 53° from b": 1.6, "at 40° from c": 1.63, "at 47° from a": 1.67}, "birefringence_at_long_wavelengths": 0.067, "birefringence_at_589_nm": 0.071, "abbe_number": 69, "onset_of_direct_absorption_at_1_per_μm_eV": 6.97, "onset_above_band_gap_eV": 0.38, "onset_of_direct_absorption_at_10_per_μm_eV": 7.49, "direct_absorption_at_589_nm_per_μm": 0, "efficiency_of_an_ideal_solar_cell_0.5_μm_thick_by_direct_absorption_percent": 0.0}, "ground_state": {"method": "r²SCAN+rVV10", "program": "dft", "energy_above_hull_meV_per_atom": 78, "magnetic_order": "none"}, "notes_on_the_results": {"notes": ["Every transition is moved up by 1.29 eV, which makes the least direct gap 6.68 eV, as in HSE06. The band gap in HSE06 is 6.60 eV, and without phonons nothing is absorbed between the two.", "The transition across r²SCAN+rVV10's least direct gap, at a point near k = (0.33, −0.13, 0.17), is weak: its Kane energy 2|p|²/m is 0.01 eV, as a mean over polarisations. The first transition at that point whose mean Kane energy is 1 eV or more lies 0.94 eV higher.", "Some polarisation reaches 1 per μm at 6.81 eV, and at 7.12 eV all of them do, a spread of 0.31 eV. The first polarisation lies at 35° from a and the last at 35° from a, 70° apart. In between, the strongest absorption falls back to 1.6 per μm, at 6.94 eV.", "Up to 14 eV, the mean ε₂, smoothed by 0.1 eV, has a peak of 1.5 at 7.9 eV.", "The remaining notes are on the crystal's structure and ground state.", "Its volume ends 6% smaller than in the measured structure from which it began. The calculation leaves out thermal and zero-point expansion."]}, "run_times": {"this_property": ["HSE06 single point with band energies (58 atoms, 18 k-points, bands at 8 k-points): 35 s on 16 vCPUs (Intel Xeon).", "r²SCAN+rVV10 single point with independent-particle optics (58 atoms, 40 k-points, 20-point k-mesh for the optics, 188 bands, k·p interpolation between the k-points): 34 s on 16 vCPUs (Intel Xeon).", "r²SCAN+rVV10 single point with independent-particle optics (58 atoms, 40 k-points, 1 k-point for the optics, 85 empty bands): 37 s on 16 vCPUs (Intel Xeon).", "Together these used 28 vCPU-minutes."]}}